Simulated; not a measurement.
{"formula": "FrAl2F7", "space_group": "P2/m", "property": "spin–orbit splittings at the band edges", "method": {"name": "r²SCAN with spin–orbit coupling", "program": "dft", "known_error": "In our tests on 11 semiconductors with no atom heavier than tellurium, r²SCAN's split-off energies were typically 5% under the measured ones (in Carrier and Wei, arXiv:cond-mat/0403409), while its gaps are usually too narrow, and its spin splittings have had only one test against measurement (Sakano et al., arXiv:1205.3005)."}, "notes": ["The bands, and so the gap, were made self-consistent with spin–orbit coupling, with no atom moved.", "The crystal has an inversion, which with time reversal keeps every level twofold, so no band's spins are split.", "Coordinates of k are in the reciprocal axes of the conventional cell.", "The remaining notes are on the crystal's structure and ground state.", "Nearly all the compounds of Fr from which the hull is built are copies of like elements' compounds, so a missing competing phase is likelier than usual.", "The gap of a halide in r²SCAN is typically 25 to 35% too narrow, by our tests."], "values": {"r²SCAN_gap_without_the_coupling_eV": 7.48, "r²SCAN_gap_with_the_coupling_eV": 7.41, "valence_top_at": "zone-boundary point k = (0, 0.5, 0.5)", "conduction_bottom_at": "Γ", "valence_spin_splitting_meV": 0, "valence_spin_splitting_coefficient_α_eV_Å": 0, "conduction_spin_splitting_meV": 0, "conduction_spin_splitting_coefficient_α_eV_Å": 0}, "structure": {"cell": {"a": 5.819, "b": 3.673, "c": 7.378, "beta": 104.68}, "sites": [["Fr", "1a", 0, 0, 0], ["Al", "2n", 0.3149, 0.5, 0.5985], ["F", "1f", 0, 0.5, 0.5], ["F", "2m", 0.312, 0, 0.5867], ["F", "2n", 0.299, 0.5, 0.8267], ["F", "2n", 0.3586, 0.5, 0.3553]], "relaxed_in": "r²SCAN", "starting_structure": "a guess, made by putting other elements into another crystal's structure, with its cell estimated from like compounds, by learned potentials and a fit to DFT's volumes"}, "ground_state": {"method": "r²SCAN", "program": "dft", "energy_above_hull_meV_per_atom": 39, "magnetic_order": "none"}, "notes_on_the_results": {"notes": ["Without the coupling, neither edge is a threefold level that lies clear of the other bands, so no split-off energy is given."]}, "run_times": {"this_property": ["r²SCAN+SOC single point with band energies (10 atoms, 60 k-points, with a search for the band edges over many further k-points): 2.7 min on 16 vCPUs (Intel Xeon)."]}}